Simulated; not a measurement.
{"formula": "Mg3HgS4", "space_group": "P-43m", "property": "elastic stiffness", "method": {"name": "r²SCAN, from the stresses under strains of about 1% with the atoms relaxed, at 0 K", "program": "dft", "known_error": "In our tests of r²SCAN on semiconductors and insulators without moments, the bulk modulus was typically 6% from the measured one (167 crystals), and the shear modulus 4%, mostly too high (57)."}, "notes": ["The constants are the independent ones, in Voigt's notation.", "The first three moduli are a polycrystal's, as Hill's means of Reuss's and Voigt's bounds, and they give the sound speeds and the Debye temperature. The hydrostatic bulk modulus is a single crystal's, in the limit of zero pressure. The minimum conductivity is Cahill's estimate of what vibrations alone would carry in the same solid fully disordered, at high temperature, and isn't the crystal's.", "An elastically stable crystal can still have unstable vibrations.", "The values leave out spin–orbit coupling.", "The remaining notes are on the crystal's structure and ground state.", "The gap in r²SCAN is typically 20 to 30% too narrow, by our tests."], "structure": {"cell": {"a": 5.724}, "sites": [["Mg", "3c", 0, 0.5, 0.5], ["Hg", "1a", 0, 0, 0], ["S", "4e", 0.2587, 0.2587, 0.2587]], "relaxed_in": "r²SCAN", "starting_structure": "a calculated one, made by putting other elements into a structure from the Materials Project or the Crystallography Open Database and relaxing it with the learned potential PET-OMat"}, "values": {"bulk_modulus_GPa": 59.3, "shear_modulus_GPa": 19.3, "young_modulus_GPa": 52.2, "poisson_ratio": 0.35, "elastically_stable": true, "elastic_constants_GPa": {"C11": 73.5, "C12": 52.2, "C44": 28.7}, "density_g_per_cm3": 3.56, "hydrostatic_bulk_modulus_GPa": 59.3, "bulk_modulus_bounds_GPa": [59.3, 59.3], "shear_modulus_bounds_GPa": [17.1, 21.5], "universal_anisotropy_index": 1.3, "bulk_over_shear_modulus": 3.07, "young_moduli_along_x_y_z_GPa": [30.1, 30.1, 30.1], "linear_compressibilities_along_x_y_z_per_TPa": [5.62, 5.62, 5.62], "longitudinal_sound_speed_km_per_s": 4.89, "transverse_sound_speed_km_per_s": 2.33, "mean_sound_speed_km_per_s": 2.62, "debye_temperature_K": 273, "minimum_lattice_thermal_conductivity_W_per_m_K": 0.65}, "ground_state": {"method": "r²SCAN", "program": "dft", "energy_above_hull_meV_per_atom": 34, "magnetic_order": "none"}, "run_times": {"this_property": ["r²SCAN relaxation in a fixed cell for the elastic constants, 3 runs (8 atoms, 5×5×5 k-mesh): from 6 s (1 step) to 30 s (5 steps) on 4 vCPUs (AMD EPYC), summing to 56 s."]}}